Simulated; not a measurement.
{"material": "amorphous SiO₂/largely crystalline HfO₂ with an oxide layer of 50% Ce and 50% Cs, at 3.6×10¹⁴ cations/cm²", "family": "thinner and thicker dipole layers between amorphous silica and largely crystalline hafnia", "design": {"dopant": "Ce", "codopant": "Cs", "share": 50, "cations": 4}, "added_cations_1e14_per_cm2": {"Ce": 1.81, "Cs": 1.81}, "method": "Learned potentials made this structure. NEP89 quenched the two films, and PET-MAD relaxed them, and then, with every mass set to 25 u, melted the middle of the stack at 5000 K, held it at 3200 K for 4.5 ps, cooled it to 1400 K in 9 ps and then to 100 K, and relaxed it. r²SCAN at 500 eV (PAW, Γ point, dipole correction) then relaxed it for up to 12 steps, towards 0.12 eV/Å. Atoms tagged 0 stayed where the potentials put them, and those tagged 2 moved as one body. The undoped stacks' and crystalline oxides' values were calculated beforehand in the DFT code, with the same PAW files. A threshold shift is the vacuum step of a blank, which is the same stack with a layer of HfO₂, less this stack's. The blank's layer has as many cations as this one. What HSE06 adds to the blank is taken from a blank with eight. No cell was tested for whether bonds still join the silica to the hafnia.", "check_against_measurements": "At this dose the method failed its check. With La, Al and Y, mean shifts from the blank were 0.165 V off, where predicting no shift gives 0.166, though the three came out in the measured order. From the stack with no layer, which wasn't the check's zero, they were 0.05 V off. The measured values were interpolated or scaled from other doses, and the other elements and quantities are unchecked at this one. No measured shift was compared for Ce. No measured shift was compared for Cs.", "limits": "There is no silicon channel, gate metal or fixed charge, and the layer was put at the interface by hand. The potentials have no explicit long-range electrostatics. PET-MAD's energies favour large dipoles more than r²SCAN's do, so it probably exaggerates differences between layers. The slab's free faces can set its gap. The melt's height is fixed by an assumed volume for each oxide, which the added thickness mostly repeats.", "note": "This is one small glass. Its step scatters from glass to glass by 0.6 to 1.2 V, depending on the layer, so only the mean of many is a prediction. A state's shares are as the DFT code divides it among the atoms, and another division would give other shares.", "zero_of_the_shifts": "The blank only adds HfO₂ to HfO₂, which should shift nothing, yet its vacuum step lies 0.21 ± 0.05 V from that of the stack with no layer, for an unknown cause. So the zero of these shifts is unsure by about that much, and those from the blank were mostly more negative than the measured ones.", "threshold_shift_of_all_cells_V": {"mean": -0.886, "standard_error": 0.075, "cells": 119, "mean_from_the_stack_with_no_layer": -0.658}, "left_out_of_the_mean_because": "the gap was under 0.2 eV", "r2SCAN": {"vacuum_step_hafnia_less_silica_eV": -1.041, "slab_gap_eV": 0.049, "highest_filled_state_shares": {"Si": 0.06, "O": 0.94, "Hf": 0.0, "Cs": 0.0, "Ce": 0.0}, "lowest_empty_state_shares": {"Si": 0.0, "O": 0.04, "Hf": 0.0, "Cs": 0.0, "Ce": 0.96}, "threshold_shift_V": -0.315, "largest_force_left_eV_per_angstrom": 0.235, "dopants": {"Ce": {"effective_coordination_number": 3.58, "oxygen_bond_angstrom": 2.154, "share_of_its_oxygens_on_Si": 0.33, "share_of_its_oxygens_on_Hf": 0.67}, "Cs": {"effective_coordination_number": 7.01, "oxygen_bond_angstrom": 3.14, "share_of_its_oxygens_on_Si": 0.8, "share_of_its_oxygens_on_Hf": 0.27}}, "Si_O_Si_bridges": 45, "oxygens_on_one_Si": 6, "O_O_bonds": 0}, "structure_from_the_learned_potentials": {"cell_angstrom": [10.5, 10.5, 28.0], "elements": "Si Si O O O O Si Si O Si Si Si O O Si O O O O O Si Si Si O Si Si O O Si Si O Si O O O O O Si Si O O O O O O O O O O O Si O Si O O O Si O O O Si O O O O O O O O Si Si O O O O O O O O Hf Hf O Hf Hf O O Hf O O Hf Hf O O O Hf O O O O O O O Hf O O Hf Hf Hf Hf O O Hf Hf O O O Hf Hf O O O O O O Hf O O Hf Hf O O O O Hf O O Hf O O O Hf O Hf O Cs Ce O Cs O O Ce O O", "tags": "010100010111011111010101011000001110111100011011101101011010000110011010122222112222222112211212121211111112222112212221112122121212211111221111111111111", "positions_angstrom": [[0.085, 1.847, 6.228], [0.953, 7.913, 9.187], [5.733, 1.923, 8.89], [4.04, 1.688, 11.995], [9.48, 2.924, 5.596], [9.494, 8.159, 6.168], [8.336, 3.964, 6.223], [0.879, 6.971, 12.136], [6.788, 7.422, 5.938], [4.407, 3.18, 11.464], [6.944, 0.848, 9.161], [4.18, 0.228, 12.829], [6.843, 3.628, 5.649], [4.333, 6.767, 11.635], [4.826, 8.212, 11.144], [3.671, 4.311, 12.37], [6.35, 8.3, 11.609], [0.008, 7.674, 13.3], [8.656, 5.58, 6.119], [7.98, 7.49, 13.424], [0.212, 9.227, 6.519], [9.513, 4.656, 10.934], [4.4, 2.756, 8.495], [8.697, 3.988, 12.138], [8.275, 7.118, 6.6], [8.836, 6.897, 9.534], [1.103, 8.057, 10.853], [4.267, 8.167, 5.156], [3.259, 9.254, 5.907], [3.869, 7.798, 8.275], [1.657, 8.867, 5.795], [5.261, 3.991, 5.91], [7.608, 1.84, 12.85], [8.375, 5.477, 10.119], [2.202, 6.441, 12.902], [4.216, 2.88, 5.285], [4.027, 9.514, 11.697], [7.057, 0.449, 12.218], [7.871, 8.353, 12.045], [3.792, 3.261, 9.926], [1.594, 2.156, 5.679], [10.28, 0.24, 6.032], [2.362, 7.375, 8.703], [4.767, 8.121, 9.548], [3.193, 0.143, 14.013], [8.092, 7.309, 8.22], [7.139, 10.194, 8.151], [6.022, 3.479, 11.521], [8.381, 1.685, 9.463], [3.715, 9.208, 7.477], [7.261, 3.419, 12.574], [8.776, 7.932, 10.774], [5.203, 6.975, 5.835], [6.841, 4.025, 14.001], [8.313, 3.641, 7.804], [8.26, 9.886, 12.412], [9.326, 7.68, 14.443], [0.012, 2.103, 7.829], [10.37, 6.748, 9.013], [4.516, 6.73, 7.275], [3.172, 1.799, 5.956], [5.078, 5.465, 5.21], [3.427, 1.845, 7.567], [0.149, 5.626, 11.546], [10.112, 3.56, 9.894], [3.462, 0.288, 5.399], [4.916, 3.97, 7.522], [5.812, 0.174, 13.27], [6.533, 0.468, 10.734], [9.313, 2.744, 8.697], [3.741, 5.888, 12.85], [0.502, 9.185, 8.137], [10.447, 0.791, 17.128], [4.234, 4.268, 21.031], [1.758, 2.512, 22.789], [4.567, 6.017, 22.842], [9.816, 2.51, 22.843], [1.758, 6.015, 22.789], [8.07, 9.51, 19.124], [9.406, 6.009, 17.439], [3.124, 9.514, 21.316], [7.006, 9.516, 22.787], [5.712, 7.763, 22.417], [0.46, 4.26, 22.418], [4.234, 0.765, 21.032], [1.706, 7.765, 20.83], [0.459, 7.761, 22.417], [9.302, 9.06, 15.26], [7.893, 0.636, 17.154], [0.462, 0.76, 22.418], [8.375, 9.513, 21.315], [0.029, 7.726, 17.196], [5.503, 9.486, 19.015], [9.486, 0.762, 21.031], [4.02, 2.385, 17.327], [6.957, 7.761, 20.83], [2.787, 0.726, 17.195], [1.758, 9.513, 22.789], [5.278, 7.776, 17.095], [7.008, 6.016, 22.79], [5.552, 4.937, 16.795], [2.837, 9.516, 19.177], [6.717, 4.375, 18.68], [2.974, 4.257, 17.233], [5.588, 2.627, 18.578], [1.384, 7.76, 18.721], [1.468, 4.213, 18.692], [3.123, 6.017, 21.316], [5.709, 0.763, 22.418], [4.566, 9.514, 22.842], [7.004, 2.513, 22.787], [4.064, 9.469, 17.567], [9.348, 9.454, 17.313], [9.817, 6.011, 22.84], [1.706, 4.264, 20.832], [5.32, 0.568, 17.086], [8.373, 2.511, 21.317], [8.374, 6.012, 21.315], [4.564, 2.517, 22.844], [0.299, 9.519, 18.883], [2.85, 2.483, 19.157], [4.917, 2.584, 15.534], [9.484, 4.259, 21.032], [8.072, 2.533, 19.092], [3.124, 2.516, 21.315], [6.956, 0.763, 20.831], [0.327, 2.508, 18.952], [5.709, 4.265, 22.419], [9.329, 2.535, 17.423], [6.954, 4.265, 20.833], [8.108, 5.997, 19.172], [1.707, 0.766, 20.831], [9.485, 7.762, 21.028], [6.685, 7.773, 18.728], [2.795, 7.769, 17.239], [2.83, 6.013, 19.2], [6.672, 0.706, 18.718], [8.614, 2.375, 15.495], [4.235, 7.766, 21.029], [9.816, 9.511, 22.842], [1.378, 0.766, 18.702], [0.348, 5.96, 18.939], [4.035, 6.111, 17.587], [7.985, 4.423, 17.122], [1.287, 2.135, 14.534], [6.734, 1.674, 15.306], [0.046, 4.207, 17.122], [1.501, 0.822, 10.294], [4.654, 6.071, 14.177], [9.104, 6.303, 15.301], [6.626, 5.81, 15.219], [7.971, 7.676, 17.231], [5.503, 6.037, 19.036]]}, "structure_after_r2SCAN": {"cell_angstrom": [10.5, 10.5, 28.0], "elements": "Si Si O O O O Si Si O Si Si Si O O Si O O O O O Si Si Si O Si Si O O Si Si O Si O O O O O Si Si O O O O O O O O O O O Si O Si O O O Si O O O Si O O O O O O O O Si Si O O O O O O O O Hf Hf O Hf Hf O O Hf O O Hf Hf O O O Hf O O O O O O O Hf O O Hf Hf Hf Hf O O Hf Hf O O O Hf Hf O O O O O O Hf O O Hf Hf O O O O Hf O O Hf O O O Hf O Hf O Cs Ce O Cs O O Ce O O", "tags": "010100010111011111010101011000001110111100011011101101011010000110011010122222112222222112211212121211111112222112212221112122121212211111221111111111111", "positions_angstrom": [[0.085, 1.847, 6.228], [0.941, 7.904, 9.175], [5.733, 1.923, 8.89], [3.997, 1.647, 11.943], [9.48, 2.924, 5.596], [9.494, 8.159, 6.168], [8.336, 3.964, 6.223], [0.807, 6.947, 12.094], [6.788, 7.422, 5.938], [4.34, 3.153, 11.437], [6.957, 0.835, 9.072], [4.108, 0.184, 12.758], [6.843, 3.628, 5.649], [4.177, 6.727, 11.525], [4.754, 8.164, 11.107], [3.566, 4.279, 12.299], [6.242, 8.183, 11.682], [-0.077, 7.646, 13.259], [8.656, 5.58, 6.119], [7.908, 7.257, 13.338], [0.212, 9.227, 6.519], [9.447, 4.628, 10.925], [4.4, 2.756, 8.495], [8.602, 3.986, 12.119], [8.275, 7.118, 6.6], [8.824, 6.872, 9.524], [1.05, 8.05, 10.842], [4.267, 8.167, 5.156], [3.259, 9.254, 5.907], [3.869, 7.798, 8.275], [1.657, 8.867, 5.795], [5.261, 3.991, 5.91], [7.556, 1.768, 12.688], [8.339, 5.451, 10.077], [2.102, 6.418, 12.884], [4.216, 2.88, 5.285], [3.967, 9.495, 11.597], [6.99, 0.36, 12.126], [7.779, 8.24, 12.045], [3.743, 3.241, 9.898], [1.594, 2.156, 5.679], [10.28, 0.24, 6.032], [2.362, 7.375, 8.703], [4.811, 8.111, 9.513], [3.114, 0.002, 13.923], [8.092, 7.309, 8.22], [7.166, 10.289, 7.957], [5.947, 3.468, 11.474], [8.373, 1.676, 9.447], [3.715, 9.208, 7.477], [7.185, 3.355, 12.526], [8.7, 7.908, 10.762], [5.203, 6.975, 5.835], [6.724, 3.866, 13.973], [8.313, 3.641, 7.804], [8.141, 9.767, 12.481], [9.236, 7.371, 14.368], [0.012, 2.103, 7.829], [10.363, 6.734, 9.009], [4.516, 6.73, 7.275], [3.172, 1.799, 5.956], [5.078, 5.465, 5.21], [3.427, 1.845, 7.567], [0.074, 5.609, 11.523], [10.096, 3.541, 9.908], [3.462, 0.288, 5.399], [4.916, 3.97, 7.522], [5.737, 0.136, 13.178], [6.563, 0.295, 10.612], [9.313, 2.744, 8.697], [3.616, 5.848, 12.759], [0.502, 9.185, 8.137], [10.223, 0.363, 16.972], [3.945, 3.818, 20.829], [1.468, 2.063, 22.587], [4.278, 5.568, 22.64], [9.527, 2.061, 22.641], [1.469, 5.565, 22.587], [7.775, 8.987, 18.847], [9.18, 5.51, 17.237], [2.835, 9.065, 21.114], [6.717, 9.066, 22.585], [5.422, 7.314, 22.215], [0.171, 3.81, 22.216], [3.945, 0.316, 20.83], [1.417, 7.316, 20.628], [0.17, 7.311, 22.215], [9.079, 8.718, 15.229], [7.65, 0.325, 17.011], [0.173, 0.311, 22.216], [8.086, 9.064, 21.113], [-0.401, 7.342, 17.18], [5.231, 9.04, 18.787], [9.197, 0.312, 20.829], [3.722, 1.9, 17.053], [6.668, 7.311, 20.628], [2.488, 0.249, 16.964], [1.468, 9.063, 22.587], [4.974, 7.353, 16.861], [6.719, 5.566, 22.588], [5.398, 4.635, 16.612], [2.57, 9.078, 18.975], [6.449, 3.951, 18.49], [2.772, 3.831, 17.045], [5.324, 2.221, 18.279], [1.093, 7.328, 18.554], [1.244, 3.782, 18.49], [2.834, 5.567, 21.114], [5.42, 0.314, 22.216], [4.277, 9.064, 22.64], [6.715, 2.063, 22.585], [3.782, 9.04, 17.354], [9.123, 9.171, 17.238], [9.528, 5.562, 22.638], [1.417, 3.814, 20.63], [5.016, 0.158, 16.891], [8.084, 2.061, 21.115], [8.085, 5.562, 21.113], [4.275, 2.068, 22.642], [0.044, 9.133, 18.774], [2.601, 2.019, 18.927], [4.698, 2.303, 15.34], [9.195, 3.81, 20.83], [7.786, 2.088, 18.95], [2.835, 2.066, 21.113], [6.667, 0.313, 20.629], [0.072, 2.085, 18.792], [5.42, 3.815, 22.217], [9.111, 2.131, 17.303], [6.665, 3.816, 20.631], [7.833, 5.568, 18.961], [1.418, 0.316, 20.629], [9.196, 7.313, 20.826], [6.38, 7.302, 18.515], [2.474, 7.32, 17.044], [2.55, 5.574, 18.995], [6.356, 0.313, 18.509], [8.552, 1.954, 15.293], [3.946, 7.316, 20.827], [9.527, 9.062, 22.64], [1.156, 0.345, 18.527], [0.088, 5.499, 18.745], [3.75, 5.668, 17.376], [7.779, 3.852, 16.98], [0.309, 0.421, 14.022], [6.589, 1.616, 15.164], [-0.154, 3.772, 16.935], [1.644, 0.847, 10.076], [4.499, 6.055, 14.092], [9.117, 5.945, 15.114], [6.404, 5.776, 15.159], [7.486, 6.898, 16.858], [5.196, 5.611, 18.864]]}, "run_times": ["melt and quench of 2 cells with the learned potential PET-MAD, 64 runs (153 atoms): 3,071 to 5,132 s each on 4 vCPUs (AMD EPYC, Intel Xeon).", "r²SCAN relaxation, 125 runs (153 atoms): 310 to 4,930 s each on 16 vCPUs (AMD EPYC, Intel Xeon).", "HSE06 single point, 4 runs (153 atoms): 398 to 984 s each on 16 vCPUs (AMD EPYC, Intel Xeon).", "r²SCAN relaxation, with no result as it passed its time limit: 21,604 s on 16 vCPUs (AMD EPYC)."]}